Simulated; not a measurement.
{"step": "Ta(NH3)Cl5* → Ta(HCl)(NH2)Cl4*", "face": "ε-TaN(10-11)", "about": "Part of a network of reactions for the thermal atomic layer deposition of TaN on itself. The slab was cut from the crystal at rev-vdW-DF2's lattice (a = 5.210, c = 2.913 Å), and is 9.2 Å thick, with its lowest 58% of atoms held and N outermost. In rev-vdW-DF2 it had the lowest surface energy of 12 endings with the film's own formula, of 4 low-index faces that aren't polar, each in its smallest cell. In rev-vdW-DF2's tests of this slab with Cl, CO and an adatom, a finer k-mesh than the energies' moved an energy of adsorption by up to 0.02 eV (0.7%), a wider cell (where the site was the same) by 0.006 eV (0.3%), and more held layers by 0.03 eV (1.1%), where the percentages are of those energies' mean size. Vibrations are taken on a rigid slab, so by the reduced mass the stretch of a bond to one of its N, other than H's, can be a quarter or more too low. The film is taken to be this form of the crystal, though it may grow in another, or be amorphous.", "method": "Plane-wave PAW DFT in our DFT code. rev-vdW-DF2 made the structures and vibrations, from starts that learned potentials proposed, and r²SCAN+rVV10, optB88-vdW and RPBE are single points on those structures. optB88-vdW is close kin to rev-vdW-DF2, so their agreement shows little, and RPBE has no dispersion, so it binds large fragments too weakly. A star marks what is adsorbed. Each fragment is alone in its cell on a clean face, where a film that grows is crowded and rough. Energies are electronic, with no zero-point energy unless they say so. The slab is Ta48N48, with its lowest 56 atoms held, in a cell of 1.12 nm² by 27.5 Å, with a dipole correction. Its k-mesh is 2×2 shifted for structures and 3×3 shifted for energies, which are extrapolated from a Gaussian smearing of 0.2 eV. Each energy had a search for lower electronic states. rev-vdW-DF2's also tested for a magnet, and the other methods have spin only where it found one. Wavenumbers are with the slab held still, so by the reduced mass the stretch of a bond to one of its atoms is too low, by up to about half where that atom is much the lighter. Reactants and products are each at their lowest found, and apart, from runs that aren't among those timed here. Atoms count as bonded within 1.22 times the sum of their covalent radii plus 0.1 Å, and hollows of different stacking aren't told apart.", "search": "The learned potential PET-MAD began 36 scans and 80 guesses with the bonds half made, and refined the lowest. Another learned potential climbed from 32 copies of the lowest tops. A second search began from a low pose of Ta(NH3)Cl5* that DFT had relaxed. DFT tried 2 of the lowest paths, and a lower one may exist. Moves between sites and conformers are taken to be faster than the step. One calculator jumped between all these structures, which is the likely cause of any warning on its trajectory's energy.", "known_errors": ["Against 15 barriers of small molecules on Ru, Rh, Ir and NiAl, derived from measurements (three are those of functionals that match molecular beams, one of them RPBE), the mean absolute error was 0.41 eV (46% of the mean size) in rev-vdW-DF2, 0.50 (55%) in r²SCAN+rVV10, 0.35 (39%) in optB88-vdW and 0.16 (18%) in RPBE. On average rev-vdW-DF2 put the 7 from the gas 0.56 eV (77%) too low, the 5 splittings on the surface 0.29 eV (31%) too low and the 3 recombinations 0.28 eV (22%) too high. In rev-vdW-DF2, 29 differences between them of over 0.2 eV (0.87 on average) were 58% off, and 86% had the right sign. So rev-vdW-DF2 missed our pass mark (0.2 eV and 25%, with differences under 50% off and 85% right in sign). RPBE met it. Trends between faces are barely tested. No measured case had a halogen, a precursor or a large ligand, or was on Mo or a silicide.", "In all 26 whole reactions that were checked against tabulated enthalpies (of metal halides, carbonyls and RuO₄), all four methods put the way from the gaseous precursor to the film too far uphill, by a mean 1.6 to 1.9 eV a molecule (47% to 57% of the mean size). Their spread doesn't show this error, and how it's shared among the steps is unknown.", "A random 162 steps were searched again on PET-MAD alone, about three times as hard and from another seed. In rev-vdW-DF2 its top was over 0.1 eV lower (about 14% of a typical barrier) in 24, and that much higher in 11. Only 10 of the lower ones were converged saddles that lead to the products, and those were at most 0.5 eV lower.", "As a test of the program alone, VASP made r²SCAN+rVV10 single points on the same structures for 1099 steps of smaller fragments without spin. Its barriers differed from our DFT code's by a mean 0.004 eV (0.6% of their mean size), and by at most 0.03."], "outcome": "On the lowest proposed path DFT couldn't converge this step's saddle, so the barrier is only an estimate, which may be too high or too low. The top is no stationary point: DFT relaxed it with its reacting coordinates held where PET-MAD's path was highest, and with springs on any other bond within the adsorbate that was about to part. ", "reaction_energy_eV": {"rev-vdW-DF2": 3.08, "r²SCAN+rVV10": 3.14, "optB88-vdW": 2.99, "RPBE": 2.24, "range": "0.90 eV, 31% of their mean size (0.15 eV without RPBE)", "signs": "agree"}, "in_rev-vdW-DF2": {"apart": {"Ta(NH3)Cl5*": "Ta to 1 N and 2 Ta; Cl to 1 Ta; Cl to 2 Ta (×2)", "Ta(HCl)(NH2)Cl4*": "Cl to 2 Ta; Cl to 1 Ta"}, "at_the_top": {"bonds_to_the_slab_Å": {"Ta1–N(s)": [2.01], "Ta1–Ta(s)": [3.18, 3.57], "Cl2–Ta(s)": [2.56, 2.73], "Cl3–Ta(s)": [2.63], "Cl4–Ta(s)": [2.52, 2.74]}, "own_bonds_Å": {"Ta1–Cl2": 2.97, "Ta1–Cl3": 2.96, "Ta1–Cl4": 2.96, "Ta1–Cl5": 2.33, "Ta1–Cl6": 2.34, "Ta1–N7": 1.98, "Cl3–H8": 1.33}, "bader_charge_e": -0.85, "bader_charges_e": {"Ta1": 2.21, "Cl2": -0.65, "Cl3": -0.41, "Cl4": -0.67, "Cl5": -0.55, "Cl6": -0.56, "N7": -1.18}, "work_function_eV": {"clean": 4.28, "with_it": 4.35}, "d_band_centre_of_the_bonded_atoms_when_clean_eV": 0.89, "largest_move_of_a_slab_atom_Å": 0.11, "wavenumbers_cm-1": "73i 8 22 53 68 79 91 105 134 149 152 167 176 185 202 212 235 249 295 329 343 352 380 548 611 671 1499 2293 3388 3477"}}, "notes": ["In rev-vdW-DF2, r²SCAN+rVV10, optB88-vdW, RPBE the top lies below the reactants or the products, so the barrier is only the rise to the higher of those."], "run_times": ["a search for a fragment's poses with the learned potential PET-MAD (106 atoms): 1,486 s on 16 vCPUs (Intel Xeon).", "a search for a step's saddles with the learned potential PET-MAD, 2 runs (106 atoms): 1,516 to 5,356 s each on 16 vCPUs (AMD EPYC, Intel Xeon).", "rev-vdW-DF2 search for a saddle and its ends in our DFT code, with the learned potential PET-MAD choosing the steps (106 atoms): 14,448 s on 16 vCPUs (Intel Xeon).", "rev-vdW-DF2 relaxation of a slab in our DFT code (96 atoms): 72 s on 16 vCPUs (AMD EPYC).", "rev-vdW-DF2 single point on a slab in our DFT code, with a search for lower electronic states, 2 runs (96 atoms): 88 to 674 s each on 16 vCPUs (AMD EPYC, Intel Xeon).", "r²SCAN+rVV10 single point on a slab in our DFT code, with a search for lower electronic states, 2 runs (96 to 106 atoms): 280 to 351 s each on 16 vCPUs (AMD EPYC).", "optB88-vdW single point on a slab in our DFT code, with a search for lower electronic states, 2 runs (96 to 106 atoms): 127 to 256 s each on 16 vCPUs (Intel Xeon).", "RPBE single point on a slab in our DFT code, with a search for lower electronic states, 2 runs (96 to 106 atoms): 69 to 103 s each on 16 vCPUs (AMD EPYC, Intel Xeon).", "searches for saddles and their ends with a learned potential, and not DFT (106 atoms): 41 s on one shared H100.", "rev-vdW-DF2 single point on a slab in our DFT code, with a search for lower electronic states (106 atoms): 349 s on 32 vCPUs (Intel Xeon).", "rev-vdW-DF2 force constants of an adsorbate by finite differences in our DFT code, 2 runs (106 atoms): 1,324 to 2,749 s each on 16 vCPUs (AMD EPYC, Intel Xeon)."]}